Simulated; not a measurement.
{"material": "A free film of rock salt (Fm-3m) MgO with (110) faces, 10 layers of cations thick, in a 2×2 cell, at its crystal's own lattice, with 1 × (O replaced by 2 Cl) on each face of the cell", "series": ["A free film of rock salt (Fm-3m) MgO with (110) faces, 10 layers of cations thick, in a 2×2 cell, at its crystal's own lattice, with both faces ended alike. What changes is the ending."], "method": "Plane-wave PAW DFT in VASP 6.6.1, with static nuclei and a 600 eV cutoff, on a neutral periodic film of Mg40O38Cl4 with 14 Å of vacuum and a dipole correction. It was cut from the crystal's r²SCAN+rVV10 structure (indexed on a cell of 4.187, 4.187 and 4.187 Å at 90.0°, 90.0° and 90.0°), with a face of 5.921 × 8.374 Å at 90.0°. Energies are on a 3×1 k-mesh that is shifted off Γ. Levels are on a 3×2 one with Γ, which can miss a band's edge, and so are HSE06's energies, as differences from r²SCAN+rVV10's. One-shot HSE06 is HSE06's energy and levels on r²SCAN+rVV10's orbitals, without self-consistency. There is no vibrational energy, substrate or electrode. The learned potential PET-MAD, with an electrostatic term of ours, relaxed 453 arrangements of a face on 1 cut of the crystal, with the inside held, and then 48 whole films. With its steps, r²SCAN+rVV10 relaxed 1 structure. No larger cell was searched, and no other phase unless the film fell into it. Its cations were cut only as they can be in the face's smallest cell. Every atom was free, with no symmetry. The other functionals' values are single points on that structure and on its crystal's. By our own marks, a film keeps its phase if at most a twentieth of its middle layers' bonds break, as few are new, and as vectors they lie within 0.35 Å of the crystal's on average. A bond that moves by over 1.2 Å counts as broken.", "known_errors": ["We have no measured energy for this sort of ending.", "The crystals' ionisation energies in HSE06, one-shot or self-consistent, against 9 from photoemission on oxides and GaN: 7% off on average (our mark is 10%), and 3 are too large in size; the changes between them are 71% off (mark 50%), and 24 of 27 go the right way. This missed our marks.", "A search with twice the effort, from another seed, found a lower form, by over 0.02 J/m², in 3 of 34 films with an ending or moved ions that keep their phase. The largest gain was 0.09 J/m², or 8% of their mean surface energy.", "The records give the forms so found, but a film with no such start may have missed as much.", "In PBEsol, Quantum ESPRESSO's energies for each area differ from VASP's by 1.1% on average, in 82 of our bare films.", "On average over the 12 of our bare MgO films that had both, one-shot HSE06 differs from self-consistent HSE06 by 0.3% in the energy for each area, +0.18 eV (+3.1%) in the ionisation energy and +0.05 eV (+1.3%) in the gap."], "thickness_at_the_crystal's_density_nm": 1.48, "r²SCAN+rVV10_phase": "Of the 144 bonds that its middle has as cut, it has broken 0, and it has made 0 new. As vectors they lie 0.05 Å from the crystal's. The coordination there is 6.0. So it keeps its phase.", "energies": {"about": "The film's energy over that of its crystal and the gases, for the area of its two faces, so it's their mean. The cell takes up 4 HCl and gives off 2 H2O, as free molecules at 0 K.", "surface_energy_J_per_m2": {"r²SCAN+rVV10": 1.654, "r²SCAN": 1.488, "PBEsol": 1.403, "LDA": 1.558, "one-shot HSE06": 1.339, "spread_as_percent_of_the_main_value": 19}, "the_compound's_usual_phase": "rock salt (Fm-3m)", "the_film's_energy_over_that_phase's_crystal_and_the_gases_meV_per_cation": {"r²SCAN+rVV10": 255.9, "r²SCAN": 230.2, "PBEsol": 217.1, "LDA": 241.1, "one-shot HSE06": 207.1}, "coverage": "2.02 × (O replaced by 2 Cl) per nm²", "energy_of_the_change_from_the_bare_film_eV": {"for": "each (O replaced by 2 Cl)", "r²SCAN+rVV10": -3.249, "r²SCAN": -3.189, "PBEsol": -2.975, "LDA": -3.071, "one-shot HSE06": -3.316, "methods_agree_on_the_sign": "yes"}}, "r²SCAN+rVV10_stress": {"about": "The film's stress beyond its crystal's, as the mean of its two faces. It's positive where a face would shrink, and x is along the cell's first axis.", "surface_stress_N_per_m": {"xx": -2.4, "yy": 0.13, "xy": -0.03}}, "levels_eV": {"the_top's_vacuum_over_the_bottom's": {"r²SCAN+rVV10": 0.01, "r²SCAN": 0.01, "PBEsol": 0.01, "LDA": 0.01}, "about_the_edges": "Against the vacuum beside each face. The film's own edges are its last filled and first empty levels, wherever in the film they lie. The crystal's edges are those of the bulk, placed by the mean potential at the middle layers' cations, so they leave out surface states and confinement.", "the_film's_own_edges": {"r²SCAN+rVV10": {"top": {"ionisation_energy": 6.71, "electron_affinity": 3.18}, "bottom": {"ionisation_energy": 6.7, "electron_affinity": 3.17}, "gap": 3.53}, "one-shot HSE06": {"top": {"ionisation_energy": 7.52, "electron_affinity": 2.95}, "bottom": {"ionisation_energy": 7.52, "electron_affinity": 2.94}, "gap": 4.58}}, "the_crystal's_edges": {"r²SCAN+rVV10": {"top": {"ionisation_energy": 7.09, "electron_affinity": 1.34}, "bottom": {"ionisation_energy": 7.08, "electron_affinity": 1.33}, "gap": 5.75}, "one-shot HSE06": {"top": {"ionisation_energy": 7.87, "electron_affinity": 1.27}, "bottom": {"ionisation_energy": 7.86, "electron_affinity": 1.26}, "gap": 6.6}}, "change_in_the_crystal's_ionisation_energy_from_the_bare_film_as_the_faces'_mean": {"r²SCAN+rVV10": 1.28, "one-shot HSE06": 1.28, "methods_agree_on_the_sign": "yes"}}, "r²SCAN+rVV10_structure": {"about": "Coordinations are Hoppe's effective ones, with their weighted bond lengths. An anion's charge is Bader's, with its hydrogens'. A face's anions are those down to 1.2 Å under its outer layer of cations.", "space_group_within_0.05_A": "P1", "its_cut_leaves_two_like_faces": true, "the_crystal": {"coordination": 6.0, "bond_A": 2.093, "bader_charge_e": 1.67, "anions": ["4 O on 6 cations at 2.09 Å, -1.67 e"]}, "layers_of_cations_from_the_top": {"coordination": [4.3, 5.2, 5.9, 6.0, 6.0, 6.0, 6.0, 5.9, 5.2, 4.3], "bond_A": [2.108, 2.054, 2.09, 2.093, 2.093, 2.093, 2.093, 2.09, 2.054, 2.108], "bader_charge_e": [1.66, 1.66, 1.67, 1.67, 1.67, 1.67, 1.67, 1.67, 1.66, 1.66]}, "spacings_between_them_A": [1.751, 1.468, 1.494, 1.475, 1.485, 1.475, 1.495, 1.468, 1.752], "their_changes_from_the_crystal's_percent": [18.3, -0.8, 1.0, -0.3, 0.3, -0.3, 1.0, -0.8, 18.3], "each_face's_anions_and_any_foreign_ones_inside": {"top": ["1 Cl on 2 cations at 2.38 Å, -0.85 e", "1 Cl on 3 cations at 2.49 Å, -0.86 e", "2 O on 4 cations at 1.97 Å, -1.63 e", "1 O on 5 cations at 2.10 Å, -1.66 e"], "bottom": ["1 Cl on 2 cations at 2.38 Å, -0.85 e", "1 Cl on 3 cations at 2.49 Å, -0.86 e", "2 O on 4 cations at 1.97 Å, -1.63 e", "1 O on 5 cations at 2.10 Å, -1.66 e"]}, "cell_A": [[5.921, 0.0, 0.0], [0.0, 8.374, 0.0], [0.0, 0.0, 31.8]], "fractional_positions": {"Cl": "0.1567 0.9950 0.7803; 0.2887 0.5172 0.7702; 0.0390 0.7672 0.2297; 0.9070 0.2448 0.2197", "Mg": "0.2638 0.2319 0.7506; 0.0002 0.9821 0.7083; 0.0103 0.5094 0.7071; 0.4972 0.4798 0.7058; 0.7488 0.2340 0.6691; 0.2542 0.2356 0.6634; 0.7665 0.7570 0.6595; 0.2305 0.7575 0.6595; 0.5019 0.0006 0.6195; 0.5014 0.4987 0.6163; 0.0015 0.4968 0.6157; 0.9996 0.0040 0.6153; 0.7497 0.2493 0.5709; 0.2523 0.2494 0.5701; 0.2507 0.7505 0.5690; 0.7504 0.7505 0.5689; 0.5010 0.0010 0.5238; 0.0006 0.0005 0.5233; 0.0010 0.4993 0.5231; 0.5008 0.4989 0.5230; 0.7508 0.2504 0.4771; 0.7510 0.7494 0.4765; 0.2507 0.7491 0.4765; 0.2509 0.2507 0.4764; 0.5005 0.0009 0.4311; 0.0008 0.0008 0.4309; 0.0024 0.4991 0.4298; 0.4998 0.4990 0.4291; 0.7497 0.2540 0.3847; 0.7515 0.7469 0.3842; 0.2515 0.7487 0.3835; 0.2519 0.2506 0.3805; 0.5165 0.0072 0.3404; 0.9806 0.0077 0.3404; 0.0044 0.4857 0.3365; 0.4990 0.4841 0.3309; 0.2476 0.7298 0.2941; 0.7606 0.7595 0.2928; 0.7502 0.2323 0.2917; 0.0141 0.4818 0.2493", "O": "0.0154 0.2586 0.7096; 0.4934 0.2566 0.7091; 0.9929 0.7449 0.7047; 0.7451 0.5080 0.6660; 0.2576 0.5118 0.6635; 0.7625 0.9953 0.6618; 0.2384 0.9941 0.6611; 0.5011 0.7494 0.6182; 0.5014 0.2506 0.6172; 0.0016 0.2535 0.6168; 0.9994 0.7458 0.6133; 0.7495 0.4999 0.5702; 0.2524 0.5000 0.5699; 0.7498 0.9998 0.5698; 0.2513 0.9997 0.5695; 0.0009 0.2504 0.5235; 0.5008 0.2503 0.5235; 0.5007 0.7494 0.5233; 0.0008 0.7494 0.5226; 0.7504 0.9996 0.4773; 0.7507 0.5002 0.4766; 0.2512 0.5002 0.4765; 0.2510 0.9996 0.4765; 0.0014 0.2499 0.4305; 0.5000 0.2500 0.4304; 0.0024 0.7499 0.4298; 0.4996 0.7498 0.4296; 0.7494 0.9958 0.3866; 0.7517 0.5036 0.3831; 0.2515 0.5006 0.3827; 0.2512 0.9995 0.3817; 0.9884 0.2442 0.3389; 0.5126 0.2455 0.3383; 0.0078 0.7620 0.3363; 0.4954 0.7580 0.3339; 0.7427 0.9951 0.2952; 0.2437 0.5066 0.2908; 0.7657 0.5087 0.2904"}}, "run_times": ["a search of the faces with the learned potential PET-MAD, 5 runs (20 to 82 atoms): 69 to 144 s each on 16 vCPUs (AMD EPYC, Intel Xeon).", "relaxations with the learned potential PET-MAD (82 atoms): 41 s on 8 vCPUs (Intel Xeon).", "a film's PBEsol single point in Quantum ESPRESSO (20 atoms): 116 s on 16 vCPUs (AMD EPYC).", "a crystal's PBEsol single point in Quantum ESPRESSO (2 atoms): 17 s on 8 vCPUs (AMD EPYC)."]}